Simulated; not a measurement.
{"formula": "Y3RhPd2In3", "space_group": "P-62m", "property": "relaxed structure and formation energy", "method": {"name": "r²SCAN", "program": "dft", "known_error": "On alloys and other crystals with few anions or none in our tests, it missed measured formation enthalpies by 0.05 eV per atom and volumes by 1.5% on average. Its competing phases and elements may have used any of our builds. Put on one zero, their energies agreed within 0.13 meV per atom in nine of ten, but about one magnetic run in fifty ended in another state."}, "notes": ["A learned potential took the relaxation's first steps, and DFT finished it. No distortion of lower symmetry was looked for, except any that an order of spins or orbitals brings, so the crystal may be unstable against one.", "The hull is built from a list of measured and predicted phases of these elements, in the same method. Most of those were relaxed by a learned potential and then loosely by DFT, which in a few left the potential's cell as it was.", "In our tests the cohesive energies of 22 transition metals missed by 0.4 eV per atom on average, and a compound carries its elements' errors in proportion.", "The states at the Fermi level are averaged over about 0.1 eV.", "Our list of phases has no other structure of this formula, so none was compared."], "values": {"formation_energy_eV_per_atom": -0.873, "energy_above_hull_meV_per_atom": 9, "cohesive_energy_eV_per_atom": 4.56, "band_gap_eV": 0.0, "states_at_fermi_level_per_eV_per_atom": 0.81, "unenhanced_sommerfeld_coefficient_mJ_per_K2_per_mol_of_atoms": 1.91, "density_g_per_cm3": 7.91, "volume_Å3_per_atom": 21.61, "magnetic_order": "none", "dimensions_of_bonding": 3, "is_polar": false, "nearest_neighbours_Å": {"Rh–In": 2.75, "Pd–In": 2.88, "Y–Pd": 3.02}, "neighbours": {"Y": "4 Pd at 3.02 Å, 1 Rh at 3.07 Å and 6 In (2 at 3.24 and 4 at 3.32 Å)", "Rh": "6 In at 2.75 Å and 3 Y at 3.07 Å", "Pd": "3 In at 2.88 Å and 6 Y at 3.02 Å", "In": "2 Rh at 2.75 Å, 2 Pd at 2.88 Å, 6 Y (2 at 3.24 and 4 at 3.32 Å) and 2 In at 3.36 Å"}, "shortest_distances_of_other_pairs_Å": {"Y–Y": 3.88, "Rh–Rh": 3.88, "Pd–Pd": 3.88}, "lowest_mixture_of_other_formulas": [{"formula": "YPdIn", "space_group": "P-62m", "share_of_atoms": 0.667, "formation_energy_eV_per_atom": -0.903, "structure_is_from": "the Materials Project"}, {"formula": "YRhIn", "space_group": "Pnma", "share_of_atoms": 0.333, "formation_energy_eV_per_atom": -0.839, "structure_is_by_analogy": true}], "energy_above_that_mixture_meV_per_atom": 9}, "structure": {"cell": {"a": 7.607, "c": 3.882}, "sites": [["Y", "3f", 0.4036, 0, 0], ["Rh", "1a", 0, 0, 0], ["Pd", "2d", "1/3", "2/3", 0.5], ["In", "3g", 0.7447, 0, 0.5]], "relaxed_in": "r²SCAN", "before_relaxation": {"source": "a calculated one from the Open Quantum Materials Database", "space_group": "P-62m", "cell": {"a": 7.636, "c": 3.909}, "sites": [["Y", "3f", 0.4042, 0, 0], ["Rh", "1a", 0, 0, 0], ["Pd", "2d", "1/3", "2/3", 0.5], ["In", "3g", 0.7444, 0, 0.5]]}}, "notes_on_the_results": {"notes": ["The formation energy is relative to hcp Y (ferromagnetic in r²SCAN, unlike the real metal; the moments lower that metal by about 40 meV per Y atom), fcc Rh, fcc Pd (ferromagnetic in r²SCAN, unlike the real metal; the moments lower that metal by about 10 meV per Pd atom) and tetragonal In.", "No lower state came from starting with parallel spins."]}, "run_times": {"relaxation_and_ground_state": ["The learned potential PET-MAD, first guess at the structure, which DFT may not use (9 atoms): 9 s on 4 vCPUs (Intel Xeon).", "r²SCAN single point, 5 runs (9 atoms): from 10 s (225 k-points, light settings) to 25 s (637 k-points) on 4 vCPUs (AMD EPYC), summing to 97 s.", "r²SCAN relaxation (9 atoms, 250 k-points, 4 steps): 21 s on 4 vCPUs (AMD EPYC).", "r²SCAN relaxation (9 atoms, 637 k-points, 6 steps): 19 s on 16 vCPUs (AMD EPYC).", "r²SCAN single point with band energies (9 atoms, 250 k-points, bands at 128 k-points): 12 s on 16 vCPUs (AMD EPYC).", "Together these used 17 vCPU-minutes."]}}